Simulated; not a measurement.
{"formula": "AgCuInGaTe4", "space_group": "I-4", "property": "point defect", "of": {"defect": "Ag vacancy"}, "method": {"name": "r²SCAN+rVV10 supercell at one k-point, searched from several starting structures in PBEsol, corrected for its size, and set against HSE06's band edges", "program": "VASP 6.6.1, with our DFT code for the band edges and the permittivity, and pydefect 0.10.1 for the correction", "known_error": "This sort of defect wasn't checked systematically, but donors' levels deeper than 0.1 eV were 0.4 eV from measured ones on average, and anion vacancies' 0.6 eV; formation energies were 0.5 eV off for Schottky and Frenkel pairs, nearly all in halides, and a like calculation of neutral oxygen vacancies was 0.8 eV off."}, "notes": ["Charges from +1 to −1 were calculated, in a supercell of 48 atoms whose images lie 11.6 Å apart. There, at one mean-value k-point, away from Γ, VASP relaxed six defect structures with PBEsol, and then, with r²SCAN+rVV10, the best at each charge that the defect held. A relaxation stops, often at its first step in the second functional, once it is predicted to gain under 4 meV more in the first or 8 meV in the second, and that gain is counted. One that runs out of steps may have up to 50 meV left. The size correction (after Kumagai and Oba) uses a static permittivity of 12.8 to 13.4 by axis.", "The remaining notes are on the crystal's structure and ground state.", "r²SCAN+rVV10 puts Cu's and Ag's filled d levels too high, so such a compound's gap is typically 0.6 to 1.1 eV too narrow, and can close.", "With spin–orbit coupling a gap in r²SCAN+rVV10 is usually too narrow, so it needn't be nearer the real one than the gap without."], "values": {"host_band_gap_eV": 1.1, "stable_charges": [0, -1], "transition_levels": [{"charges": "0/-1", "above_valence_band_eV": 0.03, "below_conduction_band_eV": 1.08, "kind": "shallow acceptor"}], "formation_energy_with_fermi_level_at_valence_band_top_eV": {"0": 0.47, "-1": 0.49}, "formation_energy_with_fermi_level_in_mid_gap_eV": -0.06, "growth_for_these_energies": {"favours_the_defect": "most", "chemical_potentials_from_elements_at_0_K_eV": {"Ag": -0.23}, "in_equilibrium_with": ["the phases into which the crystal would decompose, in its place", "elemental Te", "solid AgInTe₂ from the Materials Project", "solid CuGaTe₂ from the Materials Project", "solid Ga₂Te₅ from the Materials Project", "solid CuIn₅Te₈ from the Materials Project"]}, "opposite_growth": {"chemical_potentials_from_elements_at_0_K_eV": {"Ag": 0.0}, "in_equilibrium_with": ["the phases into which the crystal would decompose, in its place", "elemental Ag"], "adds_to_formation_energy_eV": 0.23}}, "structure": {"cell": {"a": 6.256, "c": 12.25}, "sites": [["Ag", "2a", 0, 0, 0], ["Cu", "2c", 0, 0.5, 0.25], ["In", "2d", 0, 0.5, 0.75], ["Ga", "2b", 0, 0, 0.5], ["Te", "8g", 0.2241, 0.2581, 0.3744]], "relaxed_in": "r²SCAN+rVV10", "starting_structure": "a calculated one from the Materials Project"}, "ground_state": {"method": "r²SCAN+rVV10", "program": "our DFT code", "energy_above_hull_meV_per_atom": 5, "magnetic_order": "none"}, "notes_on_the_results": {"notes": ["Aligned by the mean electrostatic potential, HSE06's valence-band top lies 0.35 eV below r²SCAN+rVV10's, and its conduction-band bottom 0.18 eV above r²SCAN+rVV10's, whose gap is 0.57 eV with the supercell's settings. These values leave out spin–orbit coupling, which narrows the ground state's gap by 0.18 eV. Unless it is said below, a deep level stays put while those edges move, so its depth changes by that edge's shift.", "The level (0/−1) is shallow: no deeper state of its hole was found by a search that began in PBEsol, and a hydrogen-like model with a calculated band mass of 0.31 free-electron masses binds it by roughly 0.025 eV.", "At a charge of −1, its 4 nearest Te (at first 2.76 Å away) move about 0.2 Å inwards.", "These energies put the crystal 5 meV per atom above its competing phases of other formulas, which is within the functional's error, so it is taken as level with them, which narrows the chemical potentials' range or fixes them.", "With the Fermi level less than 0.61 eV below the conduction-band bottom its energy is below zero, so it would form until it had pushed the Fermi level back."]}, "run_times": {"this_property": ["Our DFT code, r²SCAN single point, 2 runs (8 atoms): 13 s (36 k-points) and 27 s (144 k-points) on 4 vCPUs (Intel Xeon Platinum 8488C).", "Our DFT code, r²SCAN single point with band energies, 3 runs (8 atoms): from 14 s (5×5×5 k-mesh, bands at 3 k-points) to 46 s (75 k-points, bands at 4 k-points) on 4 vCPUs, summing to 1.7 min.", "Our DFT code, HSE06 single point with band energies (8 atoms, 75 k-points, bands at 1 k-point): 69 s on 16 vCPUs (Intel Xeon).", "Our DFT code, r²SCAN DFPT Γ-point phonons, permittivity and Born charges with their ground state (8 atoms, 144 k-points, further k-points of its own for the field's response): 2.8 min on 16 vCPUs (Intel Xeon).", "pydefect, finite-size charge corrections, 5 runs: 2 to 3 s each on 4 vCPUs, summing to 12 s.", "Its runs, timed or not, include those on the perfect crystal, and any on an element, but not those behind its hull of competing phases."]}}